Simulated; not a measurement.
{"formula": "K2LiCoH6", "space_group": "P-3m1", "property": "electric field gradients and quadrupole couplings", "method": {"name": "r²SCAN", "program": "dft", "known_error": "In our tests on 74 crystals, 83 quadrupole couplings of various elements lay typically 10% from the measured ones, and within 25% four times in five, though small ones can be far off."}, "notes": ["The gradients are for atoms at rest. Vzz is the tensor's principal value of largest size. A coupling is the size of eQVzz/h, for the isotope's tabulated quadrupole moment Q (Stone, IAEA, INDC(NDS)-0833, 2021).", "Our tests had no ²H.", "The remaining notes are on the crystal's structure and ground state.", "The gap in r²SCAN is typically 20 to 30% too narrow, by our tests."], "structure": {"cell": {"a": 5.583, "c": 4.694}, "sites": [["K", "2d", "1/3", "2/3", 0.276], ["Li", "1a", 0, 0, 0], ["Co", "1b", 0, 0, 0.5], ["H", "6i", 0.1315, 0.8685, 0.6913]], "relaxed_in": "r²SCAN", "starting_structure": "a calculated one, made by putting other elements into a structure from the Materials Project or the Crystallography Open Database and relaxing it with the learned potential PET-OMat"}, "values": {"sites": {"K": {"Vzz_1e21_V_per_m2": 2.5, "asymmetry": 0.0, "isotope": "39K", "quadrupole_coupling_size_MHz": 3.65, "highest_NQR_line_MHz": 1.82}, "Li": {"Vzz_1e21_V_per_m2": -0.34, "asymmetry": 0.0, "isotope": "7Li", "quadrupole_coupling_size_MHz": 0.327, "highest_NQR_line_MHz": 0.163}, "Co": {"Vzz_1e21_V_per_m2": 0.84, "asymmetry": 0.0, "Vzz_axis": "along c", "isotope": "59Co", "quadrupole_coupling_size_MHz": 8.49, "highest_NQR_line_MHz": 1.82}, "H": {"Vzz_1e21_V_per_m2": 0.94, "asymmetry": 0.2, "isotope": "2H", "quadrupole_coupling_size_MHz": 0.065, "highest_NQR_line_MHz": 0.052}}}, "ground_state": {"method": "r²SCAN", "program": "dft", "energy_above_hull_meV_per_atom": 0, "magnetic_order": "none"}, "notes_on_the_results": {"notes": ["By Löwdin's projections, Co's d orbitals hold 7.96 electrons, and dxy + dx²−y² − (dxz + dyz)/2 − dz² is +0.04, with z along the axis of Vzz. These counts move charge from anions to cations, so they compare only between sites with like neighbours, and to about 0.03 electron. A positive imbalance makes Vzz more positive, but uneven p orbitals, which aren't counted, often outweigh it."]}, "run_times": {"this_property": ["r²SCAN single point with electric field gradients (10 atoms, 384 k-points): 13 s on 4 vCPUs (Intel Xeon).", "r²SCAN single point (10 atoms, 384 k-points): 14 s on 4 vCPUs (Intel Xeon).", "Together these used 1.8 vCPU-minutes."]}}